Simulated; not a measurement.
{"formula": "C10H12F2O2S", "space_group": "P2_1", "property": "orbital make-up of the electronic states", "method": {"name": "r²SCAN+rVV10, with Löwdin's projections of the states", "program": "our DFT code", "known_error": "In our tests on 61 crystals, our DFT code and VASP agreed within 0.05 eV on a centre and 1 point on a share nine times in ten, but another choice of orbitals often changes a share by 10 to 60% of itself, and typically moves a centre by 0.1 eV, or by 0.3 for an early metal's d and 0.7 for a metal's p."}, "notes": ["Our DFT code projects the states on free atoms' orbitals, made orthogonal by Löwdin's method, and our own script averages over energy, so counts and shares are approximate.", "A shell's centre is the mean energy of the middle 80% of its filled states, over all its element's atoms, and its marks are the means around their 10% and 90% points. Its count includes its share of the bonds, so a formally empty shell has one too.", "What a shell has below the lowest energy that is counted, as in the 2s bands of N, O and F, is left out, so its count can be short.", "Energies are from the valence-band top, and states are counted down to −12 eV. A shell may have gaps between its marks, so its centre is a mean and needn't be a level. Weight in a distant band can pull a mark far out, and the centre too.", "The shares of the highest filled and the lowest empty state are means over any states that are degenerate with them. Those within 0.3 eV can differ, since a flatter band nearby can outweigh that state.", "The rest of the states lies in shells that aren't named, such as most elements' outer s, or in no orbital, as between the atoms.", "The remaining notes are on the crystal's structure and ground state.", "In a crystal of molecules, the gap in r²SCAN+rVV10 was typically 35 to 45% narrower than by G₀W₀ in our tests."], "values": {"filled_shells": {"C 2p": {"electrons_per_atom": 2.8, "centre_eV": -4.86, "lower_mark_eV": -9.2, "upper_mark_eV": -1.1}, "H 1s": {"electrons_per_atom": 0.7, "centre_eV": -5.43, "lower_mark_eV": -9.7, "upper_mark_eV": -2.6}, "O 2p": {"electrons_per_atom": 4.8, "centre_eV": -3.28, "lower_mark_eV": -7.8, "upper_mark_eV": -0.7}, "S 3p": {"electrons_per_atom": 2.8, "centre_eV": -4.66, "lower_mark_eV": -8.0, "upper_mark_eV": -0.4}, "F 2p": {"electrons_per_atom": 5.2, "centre_eV": -5.51, "lower_mark_eV": -8.5, "upper_mark_eV": -3.4}}, "shares_within_0.3_eV_of_the_valence_band_top_percent": {"C 2p": 35, "O 2p": 35, "S 3p": 18, "H 1s": 4, "the rest": 8}, "shares_within_0.3_eV_of_the_conduction_band_bottom_percent": {"C 2p": 76, "S 3p": 8, "H 1s": 4, "O 2p": 3, "the rest": 10}, "shares_of_the_highest_filled_state_percent": {"C 2p": 45, "O 2p": 25, "S 3p": 18, "H 1s": 4, "the rest": 8}, "shares_of_the_lowest_empty_state_percent": {"C 2p": 78, "S 3p": 7, "H 1s": 3, "O 2p": 2, "the rest": 10}}, "structure": {"cell": {"a": 4.636, "b": 10.022, "c": 10.743, "beta": 94.39}, "sites": [["C", "2a", 0.0026, 0, 0.0446], ["C", "2a", 0.0001, 0.9324, 0.1574], ["C", "2a", 0.0154, 0.0707, 0.3755], ["C", "2a", 0.1818, 0.3244, 0.8294], ["C", "2a", 0.1788, 0.4573, 0.0567], ["C", "2a", 0.1671, 0.119, 0.4975], ["C", "2a", 0.2392, 0.007, 0.5906], ["C", "2a", 0.3627, 0.2832, 0.9308], ["C", "2a", 0.3601, 0.3469, 0.0465], ["C", "2a", 0.4569, 0.7948, 0.8432], ["H", "2a", 0.0562, 0.6565, 0.6815], ["H", "2a", 0.0167, 0.1864, 0.541], ["H", "2a", 0.1781, 0.2718, 0.7415], ["H", "2a", 0.148, 0.0833, 0.0344], ["H", "2a", 0.1705, 0.5079, 0.6089], ["H", "2a", 0.1728, 0.5076, 0.146], ["H", "2a", 0.255, 0.851, 0.8295], ["H", "2a", 0.4008, 0.6904, 0.8571], ["H", "2a", 0.4005, 0.936, 0.5631], ["H", "2a", 0.5051, 0.1986, 0.9205], ["H", "2a", 0.4331, 0.3027, 0.2428], ["H", "2a", 0.5068, 0.7398, 0.4573], ["O", "2a", 0.3037, 0.8463, 0.3583], ["O", "2a", 0.4245, 0.1846, 0.4714], ["S", "2a", 0.2553, 0.9736, 0.2847], ["F", "2a", -0.0075, 0.9387, 0.6144], ["F", "2a", 0.3421, 0.0638, 0.7018]], "relaxed_in": "r²SCAN+rVV10", "starting_structure": "a measured one from the Crystallography Open Database"}, "ground_state": {"method": "r²SCAN+rVV10", "program": "our DFT code", "energy_above_hull_meV_per_atom": 221, "magnetic_order": "none"}, "notes_on_the_results": {"notes": ["The remaining notes are on the crystal's structure and ground state.", "Its volume ends 7% smaller than in the measured structure from which it began. The calculation leaves out thermal and zero-point expansion."]}, "run_times": {"this_property": ["Our DFT code, r²SCAN+rVV10 single point with density of states (54 atoms, 54 k-points, 432-point k-mesh for the density of states): 2.6 min on 16 vCPUs (AMD EPYC)."]}}